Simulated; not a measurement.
{"formula": "Ta2NbRu3", "space_group": "Pmma", "property": "orbital make-up of the electronic states", "method": {"name": "r²SCAN, with Löwdin's projections of the states", "program": "our DFT code", "known_error": "In our tests on 61 crystals, our DFT code and VASP agreed within 0.05 eV on a centre and 1 point on a share nine times in ten, but another choice of orbitals often changes a share by 10 to 60% of itself, and typically moves a centre by 0.1 eV, or by 0.3 for an early metal's d and 0.7 for a metal's p."}, "notes": ["Our DFT code projects the states on free atoms' orbitals, made orthogonal by Löwdin's method, and our own script averages over energy, so counts and shares are approximate.", "A shell's centre is the mean energy of the middle 80% of its filled states, over all its element's atoms, and its marks are the means around their 10% and 90% points. Its count includes its share of the bonds, so a formally empty shell has one too.", "Energies are from the Fermi level, and states are counted down to −12 eV, or −17 for Ta 5d and Nb 4d. A shell may have gaps between its marks, so its centre is a mean and needn't be a level. Weight in a distant band can pull a mark far out, and the centre too.", "Densities of states are of both spins, and are converged to about 5%, except beside narrow peaks and in dips. Those at the Fermi level are averaged over about 0.1 eV, so beside a steep edge they take in its tail.", "The rest of the states lies in shells that aren't named, such as most elements' outer s, or in no orbital, as between the atoms. Most metals' empty p shells aren't projected on, so their neighbours' counts and shares take in part of that weight.", "These states are calculated without spin–orbit coupling, which would split Ta 5d."], "structure": {"cell": {"a": 13.634, "b": 3.048, "c": 4.545}, "sites": [["Ta", "4i", 0.0774, 0, 0.1991], ["Nb", "2e", 0.25, 0, 0.6869], ["Ru", "2f", 0.25, 0.5, 0.1819], ["Ru", "4j", 0.0928, 0.5, 0.6874]], "relaxed_in": "r²SCAN", "starting_structure": "a calculated one, made by putting other elements into a structure from the Materials Project or the Crystallography Open Database and relaxing it with the learned potential PET-OMat"}, "values": {"filled_shells": {"Ta 5d": {"electrons_per_atom": 3.8, "centre_eV": -3.05, "lower_mark_eV": -5.2, "upper_mark_eV": -0.5}, "Nb 4d": {"electrons_per_atom": 4.0, "centre_eV": -3.6, "lower_mark_eV": -5.4, "upper_mark_eV": -1.2}, "Ru 4d": {"electrons_per_atom": 7.3, "centre_eV": -3.25, "lower_mark_eV": -5.1, "upper_mark_eV": -1.3}}, "states_at_the_fermi_level_per_eV_per_atom": 0.51, "mean_states_per_eV_per_atom_in_ranges_from_the_fermi_level": {"−1.5 to 0 eV": 0.56, "−0.3 to 0 eV": 0.55, "0 to 0.3 eV": 0.62, "0 to 1.5 eV": 1.08}, "shares_at_the_fermi_level_percent": {"Ta 5d": 44, "Ru 4d": 33, "Nb 4d": 12, "the rest": 11}, "states_at_the_fermi_level_per_eV_per_atom_of_its_element": {"Ta 5d": 0.67, "Nb 4d": 0.38, "Ru 4d": 0.33}}, "ground_state": {"method": "r²SCAN", "program": "our DFT code", "energy_above_hull_meV_per_atom": 47, "magnetic_order": "none"}, "notes_on_the_results": {"notes": ["Within 1.5 eV of the Fermi level the density of states, per eV and atom and averaged over about 0.1 eV, is highest (1.49) at the upper end of that range. Within 1.5 eV of the Fermi level it is lowest (0.35) at −1.05 eV."]}, "run_times": {"this_property": ["Our DFT code, r²SCAN single point with density of states (12 atoms, 288 k-points, 1,575-point k-mesh for the density of states): 31 s on 16 vCPUs (AMD EPYC)."]}}